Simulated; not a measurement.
{"formula": "KNiFe(PO4)2", "space_group": "P2_1/c", "property": "orbital make-up of the electronic states", "method": {"name": "r²SCAN+U (U = 2.4 eV on Ni and 2.5 eV on Fe), with Löwdin's projections of the states", "program": "our DFT code", "known_error": "In our tests on eleven compounds of Cr to Ni, VASP's U, which acts on other orbitals than our DFT code's, gave the d states 1 to 9 points more of the valence edge, in one made the lowest empty state another band's, and moved the d states' centre up by up to 0.4 eV and the anion's p down by up to 0.6 in the five where those were compared, while another choice of orbitals often changes a share by 10 to 60% of itself."}, "notes": ["Our DFT code projects the states on free atoms' orbitals, made orthogonal by Löwdin's method, and our own script averages over energy, so counts and shares are approximate.", "A shell's centre is the mean energy of the middle 80% of its filled states, over all its element's atoms, and its marks are the means around their 10% and 90% points. Its count includes its share of the bonds, so a formally empty shell has one too.", "What a shell has below the lowest energy that is counted, as in the 2s bands of N, O and F, is left out, so its count can be short.", "Energies are from the valence-band top, and states are counted down to −12 eV, or −17 for K 3p. A shell may have gaps between its marks, so its centre is a mean and needn't be a level. Weight in a distant band can pull a mark far out, and the centre too.", "The U lowers the filled states of the shell that it acts on and raises the empty ones, so these figures depend on its size.", "The shares of the highest filled and the lowest empty state are means over any states that are degenerate with them. Those within 0.3 eV can differ, since a flatter band nearby can outweigh that state.", "The rest of the states lies in shells that aren't named, such as most elements' outer s, or in no orbital, as between the atoms. Most metals' empty p shells aren't projected on, so their neighbours' counts and shares take in part of that weight.", "The remaining notes are on the crystal's structure and ground state.", "In our tests on oxides, the gap in r²SCAN with a U missed measured ones by 0.5 eV on average, and was about as often too wide as too narrow.", "r²SCAN+U can choose the wrong magnetic order, or give one to a crystal that really has none."], "caution": "The crystal's structure or ground state is in some doubt; see the notes after the results.", "values": {"filled_shells": {"K 3p": {"electrons_per_atom": 6.0, "centre_eV": -11.29, "lower_mark_eV": -11.3, "upper_mark_eV": -11.2}, "Ni 3d": {"electrons_per_atom": 8.2, "centre_eV": -2.41, "lower_mark_eV": -5.0, "upper_mark_eV": -0.7}, "Fe 3d": {"electrons_per_atom": 5.6, "centre_eV": -5.8, "lower_mark_eV": -7.8, "upper_mark_eV": -2.0}, "P 3p": {"electrons_per_atom": 1.0, "centre_eV": -5.25, "lower_mark_eV": -6.9, "upper_mark_eV": -2.5}, "O 2p": {"electrons_per_atom": 5.1, "centre_eV": -3.06, "lower_mark_eV": -6.8, "upper_mark_eV": -0.6}}, "shares_within_0.3_eV_of_the_valence_band_top_percent": {"O 2p": 83, "Ni 3d": 12, "Fe 3d": 3, "the rest": 2}, "shares_within_0.3_eV_of_the_conduction_band_bottom_percent": {"Fe 3d": 88, "O 2p": 9, "P 3p": 1, "the rest": 2}, "shares_of_the_highest_filled_state_percent": {"O 2p": 78, "Ni 3d": 18, "Fe 3d": 1, "P 3p": 1, "the rest": 2}, "shares_of_the_lowest_empty_state_percent": {"Fe 3d": 91, "O 2p": 6, "P 3p": 1, "the rest": 2}, "other_spins_edge_below_the_valence_band_top_eV": 0.09, "other_spins_edge_above_the_conduction_band_bottom_eV": 1.5, "top_and_bottom_have_opposite_spins": false}, "structure": {"cell": {"a": 5.106, "b": 14.507, "c": 9.24, "beta": 104.75}, "sites": [["K", "4e", 0.1816, 0.1772, 0.3151], ["Ni", "4e", 0.2429, 0.0446, 0.9605], ["Fe", "4e", 0.2279, 0.6289, 0.8829], ["P", "4e", 0.2562, 0.6716, 0.5365], ["P", "4e", 0.3077, 0.0062, 0.6789], ["O", "4e", 0.056, 0.0476, 0.7248], ["O", "4e", 0.0829, 0.5862, 0.4681], ["O", "4e", 0.1162, 0.7447, 0.9447], ["O", "4e", 0.2249, 0.5817, 0.0886], ["O", "4e", 0.2365, 0.6887, 0.6972], ["O", "4e", 0.4121, 0.0785, 0.5855], ["O", "4e", 0.4497, 0.1644, 0.9707], ["O", "4e", 0.4931, 0.0124, 0.1699]], "relaxed_in": "r²SCAN+U (U = 2.4 eV on Ni and 2.5 eV on Fe)", "starting_structure": "a calculated one from the Materials Project"}, "ground_state": {"method": "r²SCAN+U", "program": "our DFT code", "energy_above_hull_meV_per_atom": 0, "magnetic_order": "ferrimagnetic", "kind_of_order_is_decided_in_this_method": false}, "notes_on_the_results": {"notes": ["The highest energy at which K 3p holds most of the states is −11.23 eV, and the next band begins 2.15 eV above that.", "The remaining notes are on the crystal's structure and ground state.", "The magnetic order is undecided, since the lowest states are too close to rank with confidence.", "The gap depends on the order: in r²SCAN+U and on the same k-points, another state, with opposed spins and no net moment, has a gap that is 0.20 eV wider."]}, "run_times": {"this_property": ["Our DFT code, r²SCAN+U single point with density of states (52 atoms, 45 k-points, 308-point k-mesh for the density of states, spin-polarised): 6.9 min on 16 vCPUs (AMD EPYC)."]}}